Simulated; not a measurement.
{"formula": "Cd4SeS3", "space_group": "Pmn2_1", "property": "orbital make-up of the electronic states", "method": {"name": "r²SCAN+rVV10, with Löwdin's projections of the states", "program": "our DFT code", "known_error": "In our tests on 61 crystals, our DFT code and VASP agreed within 0.05 eV on a centre and 1 point on a share nine times in ten, but another choice of orbitals often changes a share by 10 to 60% of itself, and typically moves a centre by 0.1 eV, or by 0.3 for an early metal's d and 0.7 for a metal's p."}, "notes": ["Our DFT code projects the states on free atoms' orbitals, made orthogonal by Löwdin's method, and our own script averages over energy, so counts and shares are approximate.", "A shell's centre is the mean energy of the middle 80% of its filled states, over all its element's atoms, and its marks are the means around their 10% and 90% points. Its count includes its share of the bonds, so a formally empty shell has one too.", "In our tests against measurement (in arXiv:1505.05245 and arXiv:2007.11150), r²SCAN put the d states of Zn and Cd 1.6 to 3.2 eV too high.", "Energies are from the valence-band top, and states are counted down to −17 eV. A shell may have gaps between its marks, so its centre is a mean and needn't be a level. Weight in a distant band can pull a mark far out, and the centre too.", "The shares of the highest filled and the lowest empty state are means over any states that are degenerate with them. Those within 0.3 eV can differ, since a flatter band nearby can outweigh that state.", "These states are calculated without spin–orbit coupling, which would split Se 4p.", "The remaining notes are on the crystal's structure and ground state.", "The gap in r²SCAN+rVV10 is typically 20 to 30% too narrow, by our tests."], "caution": "Some of these results are doubtful; see the notes after them.", "structure": {"cell": {"a": 8.371, "b": 7.25, "c": 6.812}, "sites": [["Cd", "2a", 0, 0.163, 0], ["Cd", "2a", 0, 0.8217, 0.4838], ["Cd", "4b", 0.2439, 0.6624, 0.9828], ["Se", "2a", 0, 0.1649, 0.6116], ["S", "2a", 0, 0.8295, 0.1113], ["S", "4b", 0.2491, 0.3342, 0.1104]], "relaxed_in": "r²SCAN+rVV10", "starting_structure": "a calculated one from the Alexandria database"}, "values": {"filled_shells": {"Cd 4d": {"electrons_per_atom": 10.0, "centre_eV": -7.64, "lower_mark_eV": -7.9, "upper_mark_eV": -7.1}, "Se 4p": {"electrons_per_atom": 5.2, "centre_eV": -1.74, "lower_mark_eV": -4.5, "upper_mark_eV": -0.6}, "S 3p": {"electrons_per_atom": 5.2, "centre_eV": -2.12, "lower_mark_eV": -4.9, "upper_mark_eV": -0.7}}, "shares_within_0.3_eV_of_the_valence_band_top_percent": {"S 3p": 62, "Se 4p": 29, "Cd 4d": 7, "the rest": 2}, "shares_within_0.3_eV_of_the_conduction_band_bottom_percent": {"S 3p": 6, "Se 4p": 2, "the rest": 92}, "shares_of_the_highest_filled_state_percent": {"S 3p": 63, "Se 4p": 29, "Cd 4d": 7, "the rest": 1}, "shares_of_the_lowest_empty_state_percent": {"the rest": 100}}, "ground_state": {"method": "r²SCAN+rVV10", "program": "our DFT code", "energy_above_hull_meV_per_atom": 2, "magnetic_order": "none"}, "notes_on_the_results": {"notes": ["At the conduction-band bottom the band is so light that few k-points lie near it, so the shares within 0.3 eV of it may be off by 10 points.", "The rest of the states lies in shells that aren't named, such as most elements' outer s, or in no orbital, as between the atoms. At the conduction-band bottom it is so large that the named shells are a poor description. Most metals' empty p shells aren't projected on, so their neighbours' counts and shares take in part of that weight."]}, "run_times": {"this_property": ["Our DFT code, r²SCAN+rVV10 single point with density of states (16 atoms, 48 k-points, 448-point k-mesh for the density of states): 2.0 min on 16 vCPUs (Intel Xeon)."]}}